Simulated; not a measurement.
{"formula": "CsY(SeO3)2", "space_group": "Pa-3", "property": "dielectric response", "method": {"name": "r²SCAN perturbation theory, at 0 K", "program": "dft", "known_error": "In our tests against measurements, in r²SCAN, electronic permittivities of main-group and closed-shell compounds were typically 4% too high (65 crystals), and static ones under 20 were 4% off (85, mostly measured at room temperature)."}, "notes": ["The indices and the reflectance, at normal incidence, hold well below the gap and above the vibrations, and the polarisability is by Clausius and Mossotti's relation.", "Tensors have x along a and y in the plane of a and b, and a Born tensor is that of the atom at its site's listed position, with a row for each direction of the field.", "The listed frequencies are harmonic, at Γ and transverse, with each degenerate set given once. Stability away from Γ wasn't calculated.", "The remaining notes are on the crystal's structure and ground state.", "The gap in r²SCAN is typically 20 to 30% too narrow, by our tests."], "values": {"static_permittivity": 9.2, "electronic_permittivity": 3.2, "ionic_permittivity": 6.0, "refractive_index": 1.79, "principal_refractive_indices": [1.788, 1.788, 1.788], "birefringence": 0.0, "reflectance_below_the_gap": 0.08, "electronic_polarisability_Å3_per_formula_unit": 17.5, "static_permittivity_tensor": [[9.2, 0, 0], [0, 9.2, 0], [0, 0, 9.2]], "electronic_permittivity_tensor": [[3.2, 0, 0], [0, 3.2, 0], [0, 0, 3.2]], "born_charges_e": [{"site": "Cs", "mean": 1.34, "tensor": [[1.34, 0.01, 0.05], [0.05, 1.34, 0.01], [0.01, 0.05, 1.34]]}, {"site": "Y", "mean": 4.51, "tensor": [[4.51, -0.01, -0.42], [-0.42, 4.51, -0.01], [-0.01, -0.42, 4.51]]}, {"site": "Se", "mean": 2.73, "tensor": [[2.73, -0.39, -0.56], [-0.56, 2.73, -0.39], [-0.39, -0.56, 2.73]]}, {"site": "O", "mean": -1.88, "tensor": [[-2.12, -0.68, -0.81], [-1.19, -1.99, -0.93], [-0.52, -0.47, -1.55]]}], "infrared_active_frequencies_cm-1": [47, 56, 72, 79, 93, 121, 123, 164, 210, 213, 242, 374, 380, 426, 698, 723, 838], "permittivity_that_each_adds": [0.07, 0.68, 0.03, 0.26, 0.87, 0.0, 0.23, 0.05, 0.43, 1.9, 0.21, 0.11, 0.14, 0.13, 0.86, 0.01, 0.04], "other_optical_frequencies_cm-1": [49, 60, 66, 83, 93, 103, 104, 115, 116, 139, 159, 160, 171, 192, 203, 212, 217, 223, 362, 372, 378, 389, 416, 441, 443, 709, 712, 720, 806, 845, 854, 869], "highest_polar_longitudinal_frequency_cm-1": 854}, "structure": {"cell": {"a": 8.857}, "sites": [["Cs", "4a", 0, 0, 0], ["Y", "4b", 0.5, 0.5, 0.5], ["Se", "8c", 0.2379, 0.2379, 0.2379], ["O", "24d", 0.0821, 0.1796, 0.6614]], "relaxed_in": "r²SCAN", "starting_structure": "a measured one from the Crystallography Open Database"}, "ground_state": {"method": "r²SCAN", "program": "dft", "energy_above_hull_meV_per_atom": 0, "magnetic_order": "none"}, "notes_on_the_results": {"notes": ["Of the 6.00 that the ions add to the mean permittivity, 1.90 comes from the vibration at 213 cm⁻¹ (kinetic energy 66% Y, 21% O and 13% Se), 0.87 from that at 93 cm⁻¹ (30% O, 29% Cs, 28% Se and 13% Y) and 0.86 from that at 698 cm⁻¹ (81% O and 19% Se). The lowest vibration that adds 0.1 or more is at 56 cm⁻¹ (86% Cs), and adds 0.68. The polar vibrations' mean frequency, weighted by what each adds and taken over inverse squares, is 116 cm⁻¹. That leaves out those under 56 cm⁻¹, which together add only 0.07.", "The lowest optical vibration's kinetic energy is 90% Cs, and the highest one's 89% O and 11% Se.", "The structure's symmetry forbids piezoelectricity."]}, "run_times": {"this_property": ["r²SCAN DFPT Γ-point phonons, permittivity and Born charges with their ground state (40 atoms, 3×3×3 k-mesh, further k-points of its own for the field's response): 1.8 min on 16 vCPUs (AMD EPYC)."]}}